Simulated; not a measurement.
{"material": "amorphous SiO₂/largely crystalline HfO₂ with an oxide layer of C, at 10.9×10¹⁴ cations/cm²", "family": "thinner and thicker dipole layers between amorphous silica and largely crystalline hafnia", "design": {"dopant": "C", "codopant": null, "share": 50, "cations": 12}, "added_cations_1e14_per_cm2": {"C": 10.88}, "method": "Learned potentials made this structure. NEP89 quenched the two films, and PET-MAD relaxed them, and then, with every mass set to 25 u, melted the middle of the stack at 5000 K, held it at 3200 K for 4.5 ps, cooled it to 1400 K in 9 ps and then to 100 K, and relaxed it. r²SCAN at 500 eV (PAW, Γ point, dipole correction) then relaxed it for up to 12 steps, towards 0.12 eV/Å. Atoms tagged 0 stayed where the potentials put them, and those tagged 2 moved as one body. The undoped stacks' and crystalline oxides' values were calculated beforehand in the DFT code, with the same PAW files. A threshold shift is the vacuum step of a blank, which is the same stack with a layer of HfO₂, less this stack's. In trials with C alone, at eight cations a cell, no chain of bonds joined the silica to the hafnia in 12 of 16 cells. The shift of such a cell is that of two separate faces with the oxide between them, and not of a bonded gate stack. About half of the carbon was free CO₂. The blank's layer has as many cations as this one. What HSE06 adds to the blank is taken from a blank with eight. No cell was tested for whether bonds still join the silica to the hafnia.", "check_against_measurements": {"summary": "At these doses this method failed its check, on La, Al and Y. With 4 cations their shifts from the blank were 0.165 V off (root mean square), where predicting no shift gives 0.166, and with 12 they were 0.37 V off, against 0.29. From the stack with no layer, which wasn't the check's zero, they were 0.05 and 0.20 V off. At both doses the three came out in the measured order, and differences between them were 0.04 and 0.31 V off, against 0.26 and 0.47 for predicting none. The measured values were interpolated or scaled from other doses. The other elements, and the gap, thickness and energy, are unchecked.", "properties": {}}, "limits": "There is no silicon channel, gate metal or fixed charge, and the layer was put at the interface by hand. The potentials have no explicit long-range electrostatics. PET-MAD's energies favour large dipoles more than r²SCAN's do, so it probably exaggerates differences between layers. The slab's free faces can set its gap. The melt's height is fixed by an assumed volume for each oxide, which the added thickness mostly repeats.", "zero_of_the_shifts": "The blank only adds HfO₂ to HfO₂, which should shift nothing, yet its vacuum step lies 0.41 ± 0.05 V from that of the stack with no layer, for an unknown cause. So the zero of these shifts is unsure by about that much, and those from the blank were mostly more negative than the measured ones.", "failed": "Only 95 of the 128 cells gave a value, which is too few for a fair mean. Left out: 26 because the gap was under 0.2 eV; 7 because an atom of the melt reached an outer face.", "run_times": ["melt and quench of 2 cells with the learned potential PET-MAD, 64 runs (180 atoms): 2,877 to 6,051 s each on 4 vCPUs (AMD EPYC, Intel Xeon).", "r²SCAN relaxation, 117 runs (180 atoms): 285 to 1,718 s each on 16 vCPUs (AMD EPYC, Intel Xeon).", "HSE06 single point, 3 runs (180 atoms): 545 to 676 s each on 16 vCPUs (AMD EPYC).", "r²SCAN relaxation, 4 runs (180 atoms): 902 to 1,943 s each on 16 vCPUs (AMD EPYC, Intel Xeon)."]}